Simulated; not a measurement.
{"formula": "ZrSiS", "space_group": "P4/nmm", "property": "shifts of the vibrations at Γ with pressure", "method": {"name": "harmonic modes at Γ, from force constants by perturbation theory in r²SCAN, in cells with 2% less and more volume, with the shape and atoms relaxed", "program": "The DFT code, with our own scripts for the modes and their slopes", "known_error": "In our only test on a metal, Sb, the slope was nearly twice the measured one, while in 14 insulators without moments, half of 62 measured slopes, all under 10 cm⁻¹ per GPa, were met within 0.4."}, "notes": ["A Grüneisen parameter is −d ln ν/d ln V, and a slope is that times the frequency over the bulk modulus, both at zero pressure and 0 K.", "In our tests, two codes' Grüneisen parameters differed by up to 0.15 for lines above 170 cm⁻¹, and mostly by up to 0.4 for those from 90 to 150, and none under 90 was compared. For a line near 90 cm⁻¹ that pressure softens fast, they were −5.9 and −4.4.", "In our tests on 20 non-magnetic metals in r²SCAN, 1.5 times the k-points along each axis changed the highest line's Grüneisen parameter by 3% or less in 18, and by 10 and 14% in the other two.", "The k-points can move a metal's low modes far: in our tests a denser mesh raised one by half in one metal, and made a large imaginary one real in another."], "caution": "Some of these results are doubtful; see the notes after them.", "structure": {"origin_choice": 2, "cell": {"a": 3.549, "c": 8.146}, "sites": [["Zr", "2c", 0.25, 0.25, 0.2684], ["Si", "2a", 0.75, 0.25, 0], ["S", "2c", 0.25, 0.25, 0.6228]], "relaxed_in": "r²SCAN", "starting_structure": "a measured one from the Crystallography Open Database"}, "values": {"highest_mode_slope_cm-1_per_GPa": 3.5, "highest_mode_gruneisen_parameter": 1.32, "least_gruneisen_parameter_of_modes_from_50_cm-1": 0.82, "modes": [{"frequency_cm-1": 132, "symmetry": "Eg", "allowed_in": "Raman", "gruneisen_parameter": 1.1, "slope_cm-1_per_GPa": 1.2, "kinetic_energy_and_motion": "Zr 85%"}, {"frequency_cm-1": 194, "symmetry": "A1g", "allowed_in": "Raman", "gruneisen_parameter": 2.99, "slope_cm-1_per_GPa": 4.5, "kinetic_energy_and_motion": "Zr 80%, S 20%"}, {"frequency_cm-1": 196, "symmetry": "Eu", "allowed_in": "infrared", "gruneisen_parameter": 1.13, "slope_cm-1_per_GPa": 1.7, "kinetic_energy_and_motion": "Si 77%, S 17%"}, {"frequency_cm-1": 267, "symmetry": "A2u", "allowed_in": "infrared", "gruneisen_parameter": 2.14, "slope_cm-1_per_GPa": 4.4, "kinetic_energy_and_motion": "S 79%, Zr 17%; stretches Zr–S"}, {"frequency_cm-1": 280, "symmetry": "Eu", "allowed_in": "infrared", "gruneisen_parameter": 2.06, "slope_cm-1_per_GPa": 4.4, "kinetic_energy_and_motion": "S 62%, Zr 34%; stretches Zr–S"}, {"frequency_cm-1": 302, "symmetry": "A1g", "allowed_in": "Raman", "gruneisen_parameter": 0.94, "slope_cm-1_per_GPa": 2.2, "kinetic_energy_and_motion": "S 80%, Zr 20%"}, {"frequency_cm-1": 310, "symmetry": "Eg", "allowed_in": "Raman", "gruneisen_parameter": 1.96, "slope_cm-1_per_GPa": 4.7, "kinetic_energy_and_motion": "S 66%, Si 27%; stretches Zr–S"}, {"frequency_cm-1": 312, "symmetry": "B1g", "allowed_in": "Raman", "gruneisen_parameter": 0.82, "slope_cm-1_per_GPa": 2.0, "kinetic_energy_and_motion": "Si 100%"}, {"frequency_cm-1": 340, "symmetry": "Eg", "allowed_in": "Raman", "gruneisen_parameter": 2.01, "slope_cm-1_per_GPa": 5.2, "kinetic_energy_and_motion": "Si 72%, S 20%; stretches Si–Si"}, {"frequency_cm-1": 345, "symmetry": "A2u", "allowed_in": "infrared", "gruneisen_parameter": 1.32, "slope_cm-1_per_GPa": 3.5, "kinetic_energy_and_motion": "Si 77%, Zr 23%"}], "bulk_modulus_GPa": 131, "percent_change_of_axes_for_1_percent_of_volume": {"a": 0.28, "c": 0.44}}, "measured": ["Measured: bulk modulus 141 GPa (tetragonal PbFCl-type, high-pressure synchrotron XRD)."], "ground_state": {"method": "r²SCAN", "program": "dft", "energy_above_hull_meV_per_atom": 0, "magnetic_order": "none"}, "notes_on_the_results": {"notes": ["If it's really a metal, free electrons largely hide the infrared lines.", "A separate calculation of its harmonic spectrum, by frozen waves, found no imaginary mode at its own wavevectors."]}, "run_times": {"this_property": ["r²SCAN relaxation in a fixed cell, 7 runs (6 atoms, 800 k-points): from 6 s (2 steps) to 9 s (4 steps) on 16 vCPUs (AMD EPYC), summing to 51 s.", "r²SCAN DFPT Γ-point phonons with their ground state, 3 runs (6 atoms, 800 k-points): 45 to 65 s each on 16 vCPUs (AMD EPYC), summing to 2.9 min.", "Together these used 60 vCPU-minutes."]}}